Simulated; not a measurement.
{"formula": "Ag2HgSn2Br6", "space_group": "P-1", "property": "Mössbauer parameters", "of": {"nucleus": "119Sn"}, "method": {"name": "r²SCAN+rVV10", "program": "dft", "known_error": "In our tests its isomer shifts missed 27 measured ones by 0.12 mm/s on average, and its splittings were typically a quarter off, and too large for tin(II)."}, "notes": ["The parameters are for atoms at rest. Velocities are for the γ ray of 23.87 keV. The splitting has the sign of eQVzz, for the excited level's tabulated quadrupole moment Q of −132 mb (Stone, IAEA, INDC(NDS)-0833, 2021).", "The isomer shift is against CaSnO₃ or SnO₂, from the density at the nucleus by a straight line that is fitted to the measured shifts of 27 sites. How well it ranks similar crystals hasn't been tested.", "Spin–orbit coupling is left out, which can move the gradients at and beside Hg and Sn. In our tests it moved some heavy elements' by next to nothing, and Bi's in Bi₂Se₃ by over half.", "The remaining notes are on the crystal's structure and ground state.", "r²SCAN+rVV10 puts Cu's and Ag's filled d levels too high, so such a compound's gap is typically 1 to 2 eV too narrow, and can close."], "caution": "The crystal's structure or ground state is in some doubt; see the notes after the results.", "values": {"sites": {"Sn": {"isomer_shift_mm_per_s": 3.85, "quadrupole_splitting_mm_per_s": 0.79, "Vzz_1e21_V_per_m2": -9.01, "asymmetry": 0.57, "Vzz_axis": "towards a neighbouring Br"}}}, "structure": {"cell": {"a": 7.235, "b": 6.877, "c": 7.008, "alpha": 94.1, "beta": 70.97, "gamma": 77.99}, "sites": [["Ag", "2i", 0.0813, 0.7657, 0.6056], ["Hg", "1a", 0, 0, 0], ["Sn", "2i", 0.3311, 0.2971, 0.944], ["Br", "2i", 0.0229, 0.4242, 0.7364], ["Br", "2i", 0.3004, 0.9676, 0.3591], ["Br", "2i", 0.4646, 0.6104, 0.7753]], "relaxed_in": "r²SCAN+rVV10", "starting_structure": "a calculated one from the Alexandria database"}, "ground_state": {"method": "r²SCAN+rVV10", "program": "dft", "energy_above_hull_meV_per_atom": 56, "magnetic_order": "none"}, "notes_on_the_results": {"notes": ["By Löwdin's projections, Sn's valence shell holds 1.92 s and 1.58 p electrons, of which the p orbital along the axis of Vzz holds 0.60 electrons, and the two across it 0.49 each on average. These counts move charge from anions to cations, so they compare only between sites with like neighbours, and to about 0.03 electron. In our tests an imbalance of under 0.2 electron followed the gradient poorly. In a few test crystals an s electron was worth about +3.6 mm/s of shift, and a p electron −0.4.", "The remaining notes are on the crystal's structure and ground state.", "The crystal's relaxation moved far from the starting structure."]}, "run_times": {"this_property": ["r²SCAN+rVV10 single point with electric field gradients (11 atoms, 140 k-points): 17 s on 16 vCPUs (Intel Xeon).", "r²SCAN+rVV10 single point (11 atoms, 140 k-points): 25 s on 16 vCPUs (Intel Xeon).", "Together these used 11 vCPU-minutes."]}}